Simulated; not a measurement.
{"film": "amorphous In–Ga–Zn oxide (In:Ga:Zn = 1:3:2)", "defect": "an oxygen vacancy", "method": "Plane-wave PAW DFT in VASP 6.6.1, with the potentials In_d, Ga_d_GW, Zn, O and H, at 450 eV, in a periodic amorphous cell of about 72 metal atoms, made self-consistent at the one k-point (¼, ¼, ¼). Each run begins with a rough one in PBEsol, which in a charged cell gives a BRMIX warning, as it starts from neutral atoms. Every run is a single point at a structure that r²SCAN relaxed in our DFT code, in a cell that a learned potential had quenched. A defect's structure is a minimum from a search about one site. It needn't be the lowest there, nor its charge the stable one. The cell has one defect for about 100 O, and a uniform background cancels any charge. Its O are matched to the perfect film's by the least movement, which also names any vacant site, and a distance from the defect is from the nearest of that site and its H. r²SCAN and LAK are meta-GGAs, and HSE06 is a screened hybrid. A quadrupole coupling, as NMR sees it, is C_Q = eQV_zz/h, where V_zz is the largest principal value in size of the electric field gradient at the nucleus, with the atoms at rest and no spin. η is that tensor's asymmetry, from 0 to 1, and near 1 the sign of C_Q means little. Q is 2.85783 for ²H, −25.58 for ¹⁷O, 772 for ¹¹⁵In, 107 for ⁷¹Ga and 122 for ⁶⁷Zn, in mb (Pyykkö, Mol. Phys. 116, 1328, 2018), the last good to 8%. The cores are frozen, so their polarisation is left out. The atoms described are any H, any hydroxyl's O, the nearest metal to any H on metal and, where electrons are trapped, the nearby metal or pair of metals whose spheres gain most s electrons in r²SCAN. Beside an H, those must also match the metals that hold the electrons in our DFT code. If that leaves no O or no metal, the most changed one is added, which is that within 4 Å whose 1s level the defect moves most, up or down. In, Ga and Zn count as bonded to O within 2.65, 2.35 and 2.5 Å, and to H within 2.45, 2.2 and 2.25, and H to O within 1.3.", "film's_making": "The film is modelled by 8 cubic, periodic and stoichiometric cells of 168 atoms, with no surface and no hydrogen of their own. A learned potential cooled each from a melt, at 10 K/ps from 1,900 to 700 K, at no pressure. r²SCAN relaxed the cells to zero pressure, though a cube keeps a shear stress of about 1 GPa, and aged them: it put a vacancy (neutral, and +2) or a proton at each O, or a hydride beside each metal atom, relaxed, undid that and relaxed again, and kept any form that was over 0.04 eV lower with no O–O or metal–metal bond. A wider search can still find lower ones. A sputtered or ALD film isn't made so, and its structure may differ.", "known_errors": "Against PySCF's r²SCAN with all electrons in 11 small molecules, the gradients at In, Ga and Zn were on average 10 to 12% too small with the usual potentials, and 2 to 4% with semicore ones, which free the next s and p shells. With either they were about 4% too small at O, and 3% too large at H. In four cells of amorphous InGaZnO₄, semicore potentials raised In's by 10%, Ga's by 9% and Zn's by 4%. No value here is corrected for that. In five defects' cells with the usual potentials, a cutoff of 600 eV or four k-points moved an element's in r²SCAN by under 1% on average. No larger cell was tried, and no second code has repeated a film.", "lab_check": "Against seven measured couplings of Zn, Ga and O in crystalline oxides and hydroxides, r²SCAN's median miss was 20%, which misses our bar of 15%, LAK's 20% and HSE06's 18%. r²SCAN's were 20 to 26% too small at three Ga, 43% at the one Zn, and up to 17% too large at three O. With semicore potentials, which we tried afterwards, its median miss was 18%. We found none at In or H, or in a film.", "series": "Quadrupole couplings: oxygen vacancies in amorphous In–Ga–Zn oxide (In:Ga:Zn = 1:3:2)", "cell": {"name": "cell 7, site 104", "atoms_with_no_defect": "In12 Ga36 Zn24 O96", "side_Å": 12.93, "film's_density_g/cm³": 5.48}, "charge": "+2", "metals_about_the_vacant_site_in_the_perfect_film": "Ga2", "atoms_within_4_Å_of_the_defect_or_described_below,_by_their_numbers_in_this_cell,_xyz_in_Å": "the vacant site: 0.00 0.00 0.00; O 114: 1.35 -0.74 -0.09; Ga 16: -0.27 -1.17 -1.01; O 136: -1.60 -1.54 0.13; O 80: -0.68 -0.16 -2.53; O 124: -2.09 1.32 0.89; Ga 13: 1.71 -1.36 1.65; Zn 54: -1.19 2.53 -0.31; Ga 33: 2.89 -0.31 -1.09; O 161: 0.31 -2.36 2.21; O 128: 1.72 0.07 2.88; O 105: 0.22 2.85 -1.78; O 104: 0.01 -2.65 -2.10; In 1: -1.77 -2.01 2.29; Ga 45: -1.92 1.29 2.73; O 148: 1.77 2.83 1.36; Ga 47: 1.40 1.91 2.96; O 132: 2.82 1.06 -2.30; In 6: -1.06 1.79 -3.22; O 86: -2.50 2.41 -1.84", "about_this_form": ["The film doesn't go back once this defect is undone, so its changes include a lasting rearrangement."], "nuclei": [{"nucleus": "¹⁷O of atom 124", "is": "the most changed O within 4 Å", "neighbours_(and_how_many_O_each_metal_has)": "Ga at 1.85 Å (4 O), Zn at 1.93 Å (4 O), In at 2.12 Å (4 O)", "from_the_defect_Å": 2.63, "in_the_perfect_film": "Ga at 1.81 Å (4 O), Zn at 1.95 Å (4 O), In at 2.11 Å (5 O)", "moved_from_there_Å": 0.23, "in_the_perfect_film_in_r²SCAN": {"C_Q_MHz": 5.99, "η": 0.33}, "C_Q_MHz": {"r²SCAN": 6.05, "LAK": 5.69, "HSE06": 6.26}, "η": {"r²SCAN": 0.12, "LAK": 0.14, "HSE06": 0.13}}, {"nucleus": "¹¹⁵In of atom 1", "is": "the most changed metal within 4 Å", "neighbours": "O at 2.12, 2.13, 2.14, 2.22, 2.26 and 2.27 Å; nearest metal Zn at 2.98 Å", "from_the_defect_Å": 3.53, "in_the_perfect_film": "O at 2.01, 2.07, 2.07 and 2.08 Å; nearest metal Zn at 3.29 Å", "moved_from_there_Å": 0.44, "in_the_perfect_film_in_r²SCAN": {"C_Q_MHz": -209, "η": 0.65}, "C_Q_MHz": {"r²SCAN": 143, "LAK": 140, "HSE06": 149}, "η": {"r²SCAN": 0.71, "LAK": 0.7, "HSE06": 0.7}}], "other_atoms_within_4_Å": {"columns": "the atom (and its neighbours), its distance from the defect in Å, C_Q in MHz in the perfect film in r²SCAN, the same here in r²SCAN, LAK and HSE06, and η here in r²SCAN", "rows": ["O 114 (Ga3) 1.54 5.54 5.76 5.29 6.00 0.28", "Ga 16 (4 O) 1.57 17.1 -16.5 -16.6 -17.3 0.38", "O 136 (In2Ga) 2.23 4.71 5.12 4.77 5.33 0.68", "O 80 (In2Ga) 2.63 5.26 5.35 4.90 5.66 0.55", "Ga 13 (4 O) 2.74 17.1 -7.8 -7.8 -8.2 0.50", "Zn 54 (4 O) 2.81 21.5 24.2 24.7 24.7 0.69", "Ga 33 (4 O) 3.10 -14.2 -12.4 -12.5 -13.1 0.99", "O 161 (InGaZn) 3.25 4.98 4.58 4.17 4.80 0.74", "O 128 (Ga3) 3.36 6.26 6.50 6.04 6.73 0.41", "O 105 (In2GaZn) 3.37 -2.77 -3.83 -3.61 -4.01 0.51", "O 104 (InGa2) 3.38 5.59 5.51 5.13 5.74 0.55", "Ga 45 (4 O) 3.58 19.6 24.3 24.5 25.1 0.13", "O 148 (Ga2Zn) 3.60 4.12 4.52 4.23 4.67 0.50", "Ga 47 (4 O) 3.79 -11.8 9.2 9.1 9.3 0.74", "O 132 (Ga2Zn2, was Ga2Zn) 3.79 5.43 1.46 1.32 1.56 0.45", "In 6 (5 O) 3.84 -223 -199 -198 -211 0.88", "O 86 (InGaZn) 3.94 3.90 -4.25 -3.97 -4.45 0.67"]}, "run_times": ["r²SCAN ground state, with core levels and field gradients, in VASP, 2 runs (167 to 168 atoms): 775 to 778 s each on 16 vCPUs (AMD EPYC, Intel Xeon).", "LAK ground state, with core levels and field gradients, in VASP (167 atoms): 1,024 s on 16 vCPUs (Intel Xeon).", "HSE06 ground state, with core levels and field gradients, in VASP (167 atoms): 4,229 s on 16 vCPUs (AMD EPYC)."]}